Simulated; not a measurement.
{"formula": "C4H7AgN2O3", "space_group": "C222_1", "property": "effective masses", "method": {"name": "r²SCAN+rVV10 without spin–orbit coupling or phonons, as the bare bands' conductivity masses, averaged over each edge's carriers at 300 K", "program": "The DFT code and BoltzTraP2 26.3.1"}, "notes": ["A carrier's mass is the harmonic mean over directions.", "The distance to the next band is the least at one k-point, among the states within 0.1 eV of the edge.", "Values are capped at 50 mₑ. A heavier mass is only rough, and the interpolation's noise can make it far too light.", "Coordinates of k are in the reciprocal axes of the conventional cell.", "The remaining notes are on the crystal's structure and ground state.", "r²SCAN+rVV10 puts Cu's and Ag's filled d levels too high, so such a compound's gap is typically 0.6 to 1.1 eV too narrow, and can close."], "caution": "Some of these results are doubtful; see the notes after them.", "values": {"electron_mass_mₑ": 4.1, "electron_masses_by_direction_mₑ": {"along a": 3.7, "along b": 4.0, "along c": 4.8}, "electron_density_of_states_mass_mₑ": 5.1, "effective_density_of_conduction_states_at_300_K_per_cm3": 2.9e+20, "conduction_bottom_at": "near k = (0.2, 0, 0)", "distance_to_the_next_conduction_band_eV": 0.0, "hole_mass_mₑ": 3.3, "hole_masses_by_direction_mₑ": {"along a": 1.2, "along b": 12, "along c": "over 50"}, "hole_density_of_states_mass_mₑ": 5.1, "effective_density_of_valence_states_at_300_K_per_cm3": 2.9e+20, "valence_top_at": "Γ", "distance_to_the_next_valence_band_eV": 0.0}, "structure": {"cell": {"a": 7.411, "b": 7.745, "c": 21.034}, "sites": [["Ag", "8c", 0.1105, 0.038, 0.4276], ["C", "8c", 0.0059, 0.4245, 0.5746], ["C", "8c", 0.1918, 0.4244, 0.7036], ["C", "8c", 0.195, 0.4975, 0.5868], ["C", "8c", 0.2211, 0.4367, 0.3459], ["O", "8c", 0.0136, 0.2946, 0.9592], ["O", "8c", 0.1214, 0.5148, 0.9012], ["O", "8c", 0.1294, 0.2814, 0.6884], ["N", "8c", 0.162, 0.1242, 0.0695], ["N", "8c", 0.233, 0.4667, 0.7633], ["H", "8c", 0.1232, 0.3339, 0.3365], ["H", "8c", 0.144, 0.1197, 0.8407], ["H", "8c", 0.1698, 0.2309, 0.098], ["H", "8c", 0.1807, 0.1735, 0.025], ["H", "8c", 0.2048, 0.3892, 0.4442], ["H", "8c", 0.19, 0.39, 0.7991], ["H", "8c", 0.2162, 0.0852, 0.7247]], "relaxed_in": "r²SCAN+rVV10", "starting_structure": "a measured one from the Crystallography Open Database"}, "ground_state": {"method": "r²SCAN+rVV10", "program": "dft", "energy_above_hull_meV_per_atom": 153, "magnetic_order": "none"}, "notes_on_the_results": {"notes": ["Holes, whose edge lies at Γ: 1.23 mₑ along a, 11.5 along b and 160 along c, with a harmonic mean of 3.31. Their density-of-states mass, with all bands and valleys, is 5.09 mₑ. At the edge's own wavevector, the next band lies 0.01 eV lower. Among the states within 0.1 eV of the edge, that vertical distance falls to zero.", "The remaining notes are on the crystal's structure and ground state.", "Its volume ends 6% smaller than in the measured structure from which it began. The calculation leaves out thermal and zero-point expansion."], "on_the_method": {"known_error": "We have no test on bands as narrow as its electrons' and holes', whose masses depend strongly on the functional, and whose real carriers often hop as small polarons."}}, "run_times": {"this_property": ["r²SCAN+rVV10 single point with band energies, 6 runs (68 atoms, 18 k-points): from 12 s (bands at 1 k-point) to 4.2 min (bands at 320 k-points) on 16 vCPUs (AMD EPYC), summing to 12 min.", "BoltzTraP2, band interpolation and Boltzmann transport (68 atoms, 8 bands, 377 irreducible k-points): 3 s on 4 vCPUs (AMD EPYC).", "Together these used 3.3 vCPU-hours."]}}